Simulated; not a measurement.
{"formula": "ZnInGaSe2S2", "space_group": "C2", "property": "large polarons", "method": {"name": "r²SCAN, by Fröhlich's model and Feynman's solution of it, from the band masses, the Born charges and the vibrations at Γ", "program": "dft", "known_error": "In our tests on six simple semiconductors and halides, the electrons' coupling lay within 20% of the value that follows from measurements in five (listed by Devreese, arXiv:cond-mat/0004497) and was half of it in CuCl (whose measured phonon we took from memory), and holes, edges of d or f bands and compounds of Pb, Bi or Po weren't tested."}, "notes": ["Spin–orbit coupling is left out. Where an edge is made of the levels of In or Se, other than s levels, it can change that carrier's mass severalfold, and the other values change with the mass.", "Masses are in electron masses, at the polar phonons' energy from each band edge, and α is the Fröhlich coupling. The model leaves out short-range forces, which can trap a carrier whatever its α.", "The remaining notes are on the crystal's structure and ground state.", "The gap in r²SCAN is typically 20 to 30% too narrow, by our tests."], "values": {"electron_frohlich_coupling": 0.57, "electron_polaron_binding_meV": 18, "electron_polaron_mass_m_e": 0.22, "hole_frohlich_coupling": 1.1, "hole_polaron_binding_meV": 34, "hole_polaron_mass_m_e": 0.84, "mean_longitudinal_polar_phonon_meV": 31}, "structure": {"cell": {"a": 7.875, "b": 10.731, "c": 5.643, "beta": 134.23}, "sites": [["Zn", "2a", 0, 0, 0], ["In", "2a", 0, 0.5042, 0], ["Ga", "2b", 0, 0.7602, 0.5], ["Se", "4c", 0.2279, 0.1433, 0.4767], ["S", "4c", 0.2326, 0.8715, 0.9844]], "relaxed_in": "r²SCAN", "starting_structure": "a calculated one from the Open Quantum Materials Database"}, "ground_state": {"method": "r²SCAN", "program": "dft", "energy_above_hull_meV_per_atom": 18, "magnetic_order": "none"}, "notes_on_the_results": {"notes": ["ε∞ is 6.03 and ε₀ is 9.40, and 1/ε∞ − 1/ε₀, as a mean over directions, is 0.0594. The longitudinal polar modes that screen most lie between 13 and 44 meV. One mean stands for them only roughly.", "Electrons, at Γ: the conductivity mass is 0.20, and α uses ⟨√m⟩² = 0.20. Summed over the polar modes, α is 0.57, and with a mean phonon of 31 meV the length √(ħ/2mω) is 24.8 Å. The polaron is bound by 17.8 meV, and its mass is 0.22.", "Holes, at Γ: the conductivity mass is 0.64, and α uses ⟨√m⟩² = 0.73. Summed over the polar modes, α is 1.10, and with a mean phonon of 31 meV the length √(ħ/2mω) is 13.0 Å. The polaron is bound by 34.4 meV, and its mass is 0.84. With the band's anisotropy, the coupling adds to the polaron's mass, to first order, as α = 1.51 would in a round band. By direction and band, the masses run from about 0.19 to 3.9 or more, so one mass stands for them only roughly.", "Each band within 0.12 eV of an edge is calculated out to 0.4 Å⁻¹ from it, and interpolated smoothly between the calculated directions. The conductivity mass is from the carriers' mean squared speed in those bands, by Boltzmann's weights. Their kT is set to two fifths of the phonons' energy, so that a parabolic band's current would be carried at that energy.", "For the coupling and the range of masses, a band is taken as a parabola in each direction, which understates α and the polaron's mass where it flattens further out. Where it doesn't reach the phonons' energy, the parabola is fitted where it comes nearest to that, and is rough. In the coupling, a split-off band counts by its Boltzmann factor at 300 K, or is left out if it's over 0.04 eV away and flat in some direction. A polaron's mass is the conductivity mass times the factor that Feynman's whole solution gives for the ellipsoid that best fits its band."]}, "run_times": {"this_property": ["r²SCAN DFPT Γ-point phonons, permittivity and Born charges with their ground state (7 atoms, 96 k-points, further k-points of its own for the field's response): 63 s on 16 vCPUs (Intel Xeon).", "r²SCAN single point with band energies (7 atoms, 60 k-points, bands at 105 k-points): 14 s on 4 vCPUs (Intel Xeon).", "r²SCAN single point with band energies (7 atoms, 60 k-points, bands at 169 k-points): 23 s on 4 vCPUs (Intel Xeon).", "Together these used 19 vCPU-minutes."]}}